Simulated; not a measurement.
{"material": "amorphous Sn₆₇Si₂₅W₈ oxide", "nominal_atomic_percent": {"O": 67.53, "Si": 8.12, "Sn": 21.75, "W": 2.6}, "how_its_cells_were_made": "The learned potential PET-MAD-S 1.6 cooled 6 melts of about 101 atoms (starting temperature 3400 to 3800 K) at 76 to 83 K/ps, with its pressure corrected to DFT's, to 45% of their starting temperature, and then to 300 K in a few ps. VASP, in r²SCAN+rVV10 without spin, then relaxed each glass's atoms and volume at 0 K. Springs kept the hot anions from pairing. So fast a quench leaves more disorder than a real glass has, and the composition may really crystallise or unmix.", "cells": 6, "density": {"method": "The volume that VASP's r²SCAN+rVV10 gave after the learned potential's quench.", "known_error": "It was 4% from the measured density (root mean square) in 45 oxide glasses and dense films.", "g_per_cm3": 5.48}, "thermal_conductivity": {"method": "Calculated by the harmonic theory of Allen and Feldman, in r²SCAN+rVV10 without spin, by our plane-wave PAW DFT code. That relaxed each cell's atoms again at its volume, to 0.003 eV/Å, and found its force constants by perturbation theory, at 500 eV and Γ. They were interpolated to 4×4×4 wavevectors, with the long-ranged forces of the Born charges. A mode's diffusivity sums its couplings to the others by the heat flux, and we gave that sum's delta function a Gaussian's standard deviation of 1.2 meV, which is four spacings of the lower half of the modes. The modes have Bose–Einstein statistics, and the structure is frozen at every temperature. Anharmonicity, the long free paths of sound waves, any electrons' heat and a film's interfaces are left out.", "known_error": "It usually reads low, and it failed its check on films. For about 55 bulk oxide glasses at room temperature, it gave a median 0.8 of the measured value, and 0.65 to 1.1 for eight in ten. About a quarter of those were measured as diffusivities, which we multiplied by our own heat capacities. For 19 oxide and nitride films the median was 0.8 too, but that range was 0.5 to 1.6, and it predicted the changes between one laboratory's films no better than assuming none. In–Zn and In–Ga–Zn oxides read 0.45 to 0.75, and no oxide of Hf or Zr could be checked. Other temperatures are nearly unchecked, and the cold values can be much lower still, as Si₃N₄'s was at 100 K.", "numerical_tests": "In tests on three to fourteen oxide cells each, other k-points, a higher cutoff or HSE06 moved the value at 300 K by under 2%. Twice the atoms moved Al₂O₃'s by 2%, and SiO₂'s by −1 ± 8%. VASP's force constants, with our own sum, agreed within 3% in two cells.", "cautions": ["Some of these results are doubtful; see the notes after them."], "at_300_k_w_per_m_k": 0.633, "its_standard_error_over_the_cells": 0.03, "by_cell_at_300_k_w_per_m_k": {"1": 0.636, "2": 0.731, "3": 0.66, "4": 0.609, "5": 0.64, "6": 0.522}, "thermal_diffusivity_at_300_k_mm2_per_s": 0.285, "by_temperature_w_per_m_k": {"100 K": 0.363, "150 K": 0.473, "200 K": 0.547, "250 K": 0.597, "300 K": 0.633, "400 K": 0.679, "500 K": 0.706, "600 K": 0.722}, "notes_on_the_results": {"cautions": ["In cell 4, some interpolated modes away from Γ are imaginary, and are left out."]}}, "minimum_thermal_conductivity": {"method": "Cahill and Pohl's formula, for comparison, with the speeds of sound from Voigt's averages of VASP's r²SCAN+rVV10 elastic constants. For those a learned potential proposed how the ions follow a strain.", "known_error": "For about 75 oxides and nitrides, the value at 300 K was a median 1.0 times the measured one, and 0.7 to 1.6 for eight in ten. Such cells' Young's moduli average about a fifth under the measured ones, so the speeds are probably a tenth low.", "longitudinal_and_transverse_speeds_km_per_s": [4.77, 2.61], "at_300_k_w_per_m_k": 0.9, "at_high_temperature_w_per_m_k": 0.99}, "thermodynamics": {"method": "Our harmonic sums over the same r²SCAN+rVV10 modes of our DFT code, at constant volume.", "known_error": "They weren't checked against measurements. They leave out anharmonicity, expansion, the glass transition and the configurational entropy.", "heat_capacity_j_per_g_k": {"100 K": 0.167, "150 K": 0.249, "200 K": 0.314, "250 K": 0.365, "300 K": 0.404, "400 K": 0.458, "500 K": 0.491, "600 K": 0.512}, "vibrational_entropy_at_300_k_j_per_k_and_mole_of_atoms": 18.6, "zero_point_energy_mev_per_atom": 78.1}, "vibrations": {"method": "Our sums over the same harmonic r²SCAN+rVV10 modes and Allen–Feldman diffusivities of our DFT code, with the cells pooled. A participation ratio is 1 where all atoms share a mode's energy equally.", "known_error": "They weren't checked against measurements. In four cells of various glasses, VASP's wavenumbers agreed within about 5 cm⁻¹ (root mean square). So small a cell describes the lowest band poorly, and overstates a localised mode's participation ratio.", "columns": ["per cent of the modes", "their mean diffusivity in mm²/s", "per cent of the conductivity at 300 K", "their mean participation ratio at Γ", "per cent of the infrared intensity at Γ, by the Born charges of every cell"], "by_wavenumber_per_cm": {"0 to 100": [8.9, 0.569, 24.7, 0.25, 1.0], "100 to 200": [17.4, 0.382, 31.6, 0.35, 4.9], "200 to 300": [15.8, 0.28, 19.6, 0.37, 8.7], "300 to 400": [11.9, 0.177, 8.4, 0.3, 10.0], "400 to 500": [11.5, 0.167, 6.5, 0.24, 12.3], "500 to 600": [10.1, 0.164, 4.8, 0.21, 13.6], "600 to 700": [7.2, 0.134, 2.3, 0.13, 9.5], "700 to 800": [5.1, 0.08, 0.8, 0.08, 8.4], "800 to 900": [4.3, 0.113, 0.7, 0.08, 11.7], "900 to 1000": [4.3, 0.095, 0.4, 0.09, 9.6], "1000 to 1100": [3.0, 0.099, 0.3, 0.07, 7.8], "1100 to 1200": [0.7, 0.08, 0.0, 0.03, 2.7]}}, "dielectric_response": {"method": "Perturbation theory in r²SCAN+rVV10 by our DFT code, on a shifted 2×2×2 mesh, with the ions' part from the harmonic modes at Γ. One soft mode can dominate that part in a cell, so these are medians over every cell.", "known_error": "These weren't themselves checked against measurements. In 356 oxide cells both constants were a median 2% above those of a method in VASP, whose static constant erred by about 25% against measured oxides. That one was 1.6 to 1.8 times too high for five of nine films with much La or Zr, and only 0.4 to 0.6 of the four highest measured constants, those of Nb₂O₅, SrTa₂O₆, LaLuO₃ and a bismuth borate.", "electronic_dielectric_constant": 3.73, "static_dielectric_constant": 12.3, "mean_born_charges_e": {"O": -1.95, "Si": 3.41, "Sn": 4.11, "W": 5.38}}, "run_times": ["r²SCAN+rVV10 relaxation, perturbation theory with a field and Allen–Feldman sums in our DFT code, 6 runs (98 to 102 atoms): 379 to 773 s each on 16 vCPUs (AMD EPYC)."]}